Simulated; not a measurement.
{"step": "Al(CH3)3F* → Al(CH3)3* + F*", "face": "D0₂₃-ZrAl₃(110)", "about": "Part of a network of reactions for the thermal atomic layer deposition of ZrAl3 on itself. The slab was cut from the crystal at rev-vdW-DF2's lattice (a = 4.007, c = 17.296 Å), and is 8.6 Å thick, with its lowest 57% of atoms held and Al outermost. In rev-vdW-DF2 it had the lowest surface energy of 26 endings of 5 low-index faces that aren't polar, each in its smallest cell, at chemical potentials midway between those of the film's equilibria with its two neighbouring solids. In rev-vdW-DF2's tests of this slab with Cl, CO and an adatom, a finer k-mesh than the energies' moved an energy of adsorption by up to 0.03 eV (1.9%), a wider cell (where the site was the same) by 0.01 eV (0.7%), and more held layers by 0.05 eV (3.6%), where the percentages are of those energies' mean size. The film is taken to be this form of the crystal, though it may grow in another, or be amorphous.", "method": "Plane-wave PAW DFT in our DFT code. rev-vdW-DF2 made the structures and vibrations, from starts that learned potentials proposed, and r²SCAN+rVV10, optB88-vdW and RPBE are single points on those structures. optB88-vdW is close kin to rev-vdW-DF2, so their agreement shows little, and RPBE has no dispersion, so it binds large fragments too weakly. A star marks what is adsorbed. Each fragment is alone in its cell on a clean face, where a film that grows is crowded and rough. Energies are electronic, with no zero-point energy unless they say so. The slab is Al66Zr18, with its lowest 48 atoms held, in a cell of 1.47 nm² by 27.5 Å, with a dipole correction. Its k-mesh is 2×2 shifted for structures and 3×3 shifted for energies, which are extrapolated from a Gaussian smearing of 0.2 eV. Each energy had a search for lower electronic states. rev-vdW-DF2's also tested for a magnet, and the other methods have spin only where it found one. Wavenumbers are with the slab held still, so by the reduced mass the stretch of a bond to one of its atoms is too low, by up to about half where that atom is much the lighter. Reactants and products are each at their lowest found, and apart, from runs that aren't among those timed here. For a metal complex that any cycle doses, a whole silane, H2, O2, O3 and N2O, that is only among the forms in which it lands from the gas. Atoms count as bonded within 1.22 times the sum of their covalent radii plus 0.1 Å, and hollows of different stacking aren't told apart.", "search": "The learned potential PET-MAD began 18 scans and 40 guesses with the bonds half made, and refined the lowest, which it also tried at 24 other places. Another learned potential climbed from 32 copies of the lowest tops. DFT tried 3 of the lowest paths, and a lower one may exist. Moves between sites and conformers are taken to be faster than the step. One calculator jumped between all these structures, which is the likely cause of any warning on its trajectory's energy.", "known_errors": ["Against 15 barriers of small molecules on Ru, Rh, Ir and NiAl, derived from measurements (three are those of functionals that match molecular beams, one of them RPBE), the mean absolute error was 0.41 eV (46% of the mean size) in rev-vdW-DF2, 0.50 (55%) in r²SCAN+rVV10, 0.35 (39%) in optB88-vdW and 0.16 (18%) in RPBE. On average rev-vdW-DF2 put the 7 from the gas 0.56 eV (77%) too low, the 5 splittings on the surface 0.29 eV (31%) too low and the 3 recombinations 0.28 eV (22%) too high. In rev-vdW-DF2, 29 differences between them of over 0.2 eV (0.87 on average) were 58% off, and 86% had the right sign. So rev-vdW-DF2 missed our pass mark (0.2 eV and 25%, with differences under 50% off and 85% right in sign). RPBE met it. Trends between faces are barely tested. No measured case had a halogen, a precursor or a large ligand, or was on Mo or a silicide.", "In all 26 whole reactions that were checked against tabulated enthalpies (of metal halides, carbonyls and RuO₄), all four methods put the way from the gaseous precursor to the film too far uphill, by a mean 1.6 to 1.9 eV a molecule (47% to 57% of the mean size). Their spread doesn't show this error, and how it's shared among the steps is unknown.", "A random 162 steps were searched again on PET-MAD alone, about three times as hard and from another seed. In rev-vdW-DF2 its top was over 0.1 eV lower (about 14% of a typical barrier) in 24, and that much higher in 11. Only 10 of the lower ones were converged saddles that lead to the products, and those were at most 0.5 eV lower.", "As a test of the program alone, VASP made r²SCAN+rVV10 single points on the same structures for 1099 steps of smaller fragments without spin. Its barriers differed from our DFT code's by a mean 0.004 eV (0.6% of their mean size), and by at most 0.03."], "outcome": "The top is a saddle that was converged on DFT's forces, with a negative curvature along its mode. DFT relaxations from its two sides gave the structures before and after it. Those could stop at 0.05 eV/Å, so either may be a shelf and no true minimum.", "top_above_the_reactants_eV": {"r²SCAN+rVV10": 1.1, "optB88-vdW": 1.06, "RPBE": 1.26}, "reaction_energy_eV": {"rev-vdW-DF2": -0.26, "r²SCAN+rVV10": -0.32, "optB88-vdW": -0.12, "RPBE": -0.12, "range": "0.20 eV, 98% of their mean size (0.20 eV without RPBE)", "signs": "agree"}, "rates": {"about": "By transition-state theory, at kT/h over the highest in free energy of the top and the two sides, with no tunnelling, diffusion or count of equivalent paths. Where two fragments meet, a constant is per site, and is to be multiplied by both coverages. The adsorbate's atoms vibrate harmonically on a rigid slab, with imaginary modes and those under 50 cm⁻¹ raised to that, which understates the entropy of what is loosely bound.", "°C": [200, 300, 400], "forward": {"rev-vdW-DF2_zero_point_change_to_the_top_eV": -0.02, "rev-vdW-DF2_prefactor_over_the_top_at_300_°C_per_s": "1.7e+12", "log10_rate_constant_per_s": {"rev-vdW-DF2": [1.7, 3.5, 4.8], "r²SCAN+rVV10": [0.7, 2.7, 4.2], "optB88-vdW": [1.2, 3.1, 4.5], "RPBE": [-1.0, 1.3, 3.0], "range": [2.7, 2.2, 1.8], "range_without_RPBE": [1.0, 0.8, 0.6]}}, "backward": {"rev-vdW-DF2_zero_point_change_to_the_top_eV": -0.01, "rev-vdW-DF2_prefactor_over_the_top_at_300_°C_per_s": "1.1e+13", "log10_rate_constant_per_s": {"rev-vdW-DF2": [-0.4, 2.0, 3.6], "r²SCAN+rVV10": [-2.0, 0.6, 2.5], "optB88-vdW": [0.6, 2.8, 4.3], "RPBE": [-1.6, 1.0, 2.8], "range": [2.6, 2.2, 1.8], "range_without_RPBE": [2.6, 2.2, 1.8]}}}, "in_rev-vdW-DF2": {"apart": {"Al(CH3)3F*": "Al to 1 Al; C to 1 Al; F to 1 Al", "Al(CH3)3*": "Al to 2 Al and 1 Zr; C to 1 Al (×2)", "F*": "F to 2 Al"}, "along_the_path": {"before": {"eV_against_the_top_on_the_structures_mesh": -0.89, "parting_Al1–F14_Å": 1.83, "bonded": "Al to 1 Al; C to 1 Al; F to 1 Al"}, "top": {"eV_against_the_top_on_the_structures_mesh": 0.0, "parting_Al1–F14_Å": 2.09, "bonded": "Al to 2 Al and 1 Zr; C to 1 Al; F to 1 Al and 1 Zr"}, "after": {"eV_against_the_top_on_the_structures_mesh": -0.17, "parting_Al1–F14_Å": 2.97, "bonded": "Al to 3 Al; C to 1 Al; F to 1 Al and 1 Zr"}}, "at_the_top": {"bonds_to_the_slab_Å": {"Al1–Al(s)": [2.99, 3.09], "Al1–Zr(s)": [3.43], "C10–Al(s)": [2.11], "F14–Al(s)": [1.87], "F14–Zr(s)": [2.53]}, "own_bonds_Å": {"Al1–C2": 1.98, "Al1–C6": 2.0, "Al1–C10": 2.32, "Al1–F14": 2.09}, "bader_charge_e": -1.18, "bader_charges_e": {"Al1": 2.09, "C2": -0.68, "C6": -0.69, "C10": -0.84, "F14": -0.99}, "work_function_eV": {"clean": 4.21, "with_it": 4.19}, "d_band_centre_of_the_bonded_atoms_when_clean_eV": 1.24, "largest_move_of_a_slab_atom_Å": 0.24, "wavenumbers_cm-1": "43i 5 60 84 109 121 133 138 153 198 210 226 232 268 342 382 528 544 572 595 633 656 679 717 1152 1183 1209 1379 1391 1396 1398 1400 1415 2860 2896 2912 2918 2966 2975 2996 2998 3027", "structure_Å": "Al1 0.00 0.00 1.90; C2 0.48 1.47 3.14; H3 -0.40 1.79 3.72; H4 1.25 1.15 3.86; H5 0.89 2.36 2.63; C6 -1.70 -0.84 2.53; H7 -2.05 -1.73 1.99; H8 -1.50 -1.14 3.58; H9 -2.52 -0.11 2.57; C10 1.17 -1.97 2.28; H11 1.42 -1.18 3.01; H12 0.41 -2.62 2.73; H13 2.13 -2.53 2.26; F14 1.77 0.48 0.90; Zr(s) 0.73 0.51 -1.41; Al(s) 1.21 -2.11 0.17; Al(s) -1.88 1.09 -0.29; Al(s) 3.37 0.03 0.04"}}, "run_times": ["a search for a fragment's poses with the learned potential PET-MAD (98 atoms): 704 s on 16 vCPUs (AMD EPYC).", "a search for a step's saddles with the learned potential PET-MAD (98 atoms): 1,656 s on 16 vCPUs (Intel Xeon).", "rev-vdW-DF2 search for a saddle and its ends in our DFT code, with the learned potential PET-MAD choosing the steps, 2 runs (98 atoms): 122 to 2,678 s each on 16 vCPUs (AMD EPYC, Intel Xeon).", "rev-vdW-DF2 relaxation of a slab in our DFT code (84 atoms): 34 s on 16 vCPUs (Intel Xeon).", "rev-vdW-DF2 single point on a slab in our DFT code, with a search for lower electronic states, 3 runs (84 to 98 atoms): 20 to 343 s each on 16 vCPUs (AMD EPYC).", "r²SCAN+rVV10 single point on a slab in our DFT code, with a search for lower electronic states, 2 runs (84 to 98 atoms): 112 to 185 s each on 16 vCPUs (AMD EPYC).", "optB88-vdW single point on a slab in our DFT code, with a search for lower electronic states, 2 runs (84 to 98 atoms): 71 to 138 s each on 16 vCPUs (AMD EPYC, Intel Xeon).", "RPBE single point on a slab in our DFT code, with a search for lower electronic states, 2 runs (84 to 98 atoms): 30 to 45 s each on 16 vCPUs (AMD EPYC).", "searches for saddles and their ends with a learned potential, and not DFT (98 atoms): 10 s on one shared H100.", "rev-vdW-DF2 force constants of an adsorbate by finite differences in our DFT code, 3 runs (98 atoms): 379 to 563 s each on 16 vCPUs (AMD EPYC, Intel Xeon)."]}